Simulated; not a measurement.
{"material": "amorphous SiO₂/largely crystalline HfO₂ with an oxide layer of 75% Dy and 25% B", "family": "dipole layers between amorphous silica and largely crystalline hafnia", "design": {"dopant": "Dy", "codopant": "B", "share": 25}, "added_cations_1e14_per_cm2": {"B": 1.81, "Dy": 5.44}, "method": "Learned potentials made this structure. NEP89 quenched the two films, and PET-MAD relaxed them, and then, with every mass set to 25 u, melted the middle of the stack at 5000 K, held it at 3200 K for 4.5 ps, cooled it to 1400 K in 9 ps and then to 100 K, and relaxed it. r²SCAN in our DFT code at 500 eV (PAW, Γ point, dipole correction) then relaxed it for up to 12 steps, towards 0.12 eV/Å. Atoms tagged 0 stayed where the potentials put them, and those tagged 2 moved as one body. The undoped stacks' and crystalline oxides' values were calculated beforehand in our DFT code, with the same PAW files. A threshold shift is the vacuum step of a blank, which is the same stack with a layer of HfO₂, less this stack's. The learned potential is poor for open 4f shells, so it melted Y in place of Dy, and only the DFT relaxation tells the two apart. There Dy is trivalent, with its 4f electrons held in the core, so their levels are left out of the gap.", "check_against_measurements": "This method missed its check: for six elements, differences between mean shifts were 0.32 V off, where 0.25 was allowed and predicting no change gives 0.44. That supports a large change's direction, and not its size. The other quantities are unchecked. No measured shift was compared for B. Measured with Dy alone, in other stacks: about −0.25 V from a 1 nm cap, of which an unknown share reached the interface (Van Elshocht et al., Journal of Vacuum Science and Technology B 27, 209, 2009).", "limits": "There is no silicon channel, gate metal or fixed charge, and the layer was put at the interface by hand. The potentials have no explicit long-range electrostatics. PET-MAD's energies favour large dipoles more than r²SCAN's do, so it probably exaggerates differences between layers. The slab's free faces can set its gap. The melt's height is fixed by an assumed volume for each oxide, which the added thickness mostly repeats.", "note": "This is one small glass. Its step scatters from glass to glass by 0.6 to 1.2 V, depending on the layer, so only the mean of many is a prediction. A state's shares are as our DFT code divides it among the atoms, and another division would give other shares.", "caution": "Some of these results are doubtful; see the notes after them.", "zero_of_the_shifts": "The blank only adds HfO₂ to HfO₂, which should shift nothing, yet its vacuum step lies 0.26 ± 0.05 V from that of the stack with no layer, for an unknown cause. So the zero of these shifts is unsure by about that much, and those from the blank were mostly more negative than the measured ones. This layer's mean shift is negative from the blank and positive from the stack with no layer, so the calculation doesn't show which way it moves a threshold.", "threshold_shift_of_all_cells_V": {"mean": -0.259, "standard_error": 0.069, "cells": 128, "mean_from_the_stack_with_no_layer": 0.006}, "r2SCAN": {"vacuum_step_hafnia_less_silica_eV": -2.161, "slab_gap_eV": 3.935, "highest_filled_state_shares": {"Si": 0.04, "O": 0.94, "Hf": 0.0, "Dy": 0.01, "B": 0.0}, "lowest_empty_state_shares": {"Si": 0.0, "O": 0.4, "Hf": 0.6, "Dy": 0.0, "B": 0.0}, "threshold_shift_V": 0.366, "largest_force_left_eV_per_angstrom": 0.061, "dopants": {"B": {"effective_coordination_number": 2.99, "oxygen_bond_angstrom": 1.391, "share_of_its_oxygens_on_Si": 0.5, "share_of_its_oxygens_on_Hf": 0.5}, "Dy": {"effective_coordination_number": 5.55, "oxygen_bond_angstrom": 2.272, "share_of_its_oxygens_on_Si": 0.38, "share_of_its_oxygens_on_Hf": 0.82}}, "Si_O_Si_bridges": 39, "oxygens_on_one_Si": 18, "O_O_bonds": 0}, "structure_from_the_learned_potentials": {"cell_angstrom": [10.5, 10.5, 29.0], "elements": "Si O O Si O O Si O O O O O O O O O O O Si Si O Si O O O O Si Si O O Si O O Si Si O Si O Si Si O O O O Si Si O O O O O O O Si Si O O O Si Si Si O O Si O O O Si O O O Si O O O O Hf O O O O Hf O O O O Hf O O O O O O Hf O Hf O O Hf O O O O Hf Hf Hf Hf Hf O Hf Hf Hf Hf O Hf Hf Hf O Hf O O O O Hf O Hf O O O O O O O O O O Hf O O Hf O Hf O O O Dy O O O O O Dy O O Dy O O Dy O B B Dy O Dy", "tags": "00100110100011011001000010011011101100100111100001101101110010010111010111121121111211222212122221221222112121112122112211122111221212221122211211111111111111111111", "positions_angstrom": [[9.808, 4.388, 6.087], [6.827, 3.411, 7.881], [8.774, 4.04, 14.205], [0.954, 9.727, 6.535], [6.502, 7.398, 5.539], [5.221, 7.652, 9.808], [2.931, 4.464, 9.27], [2.878, 5.903, 8.443], [8.406, 7.345, 9.896], [0.759, 0.532, 5.549], [5.803, 4.938, 6.091], [9.678, 7.114, 7.543], [6.584, 4.034, 13.069], [5.582, 1.575, 12.062], [9.866, 4.404, 7.702], [2.881, 8.316, 9.199], [0.105, 1.503, 11.965], [4.779, 7.23, 7.376], [6.358, 0.833, 6.523], [9.448, 1.557, 10.832], [8.28, 4.0, 5.693], [10.03, 7.358, 5.98], [0.396, 3.266, 5.595], [7.738, 0.859, 7.422], [5.885, 3.832, 10.63], [0.888, 8.255, 5.854], [6.811, 3.658, 6.285], [9.293, 6.44, 10.913], [1.818, 9.743, 11.384], [4.859, 0.7, 7.239], [10.418, 4.08, 9.18], [0.486, 5.76, 13.261], [3.079, 4.725, 10.834], [3.263, 0.778, 7.673], [5.772, 3.145, 9.133], [7.286, 6.286, 14.367], [3.914, 7.117, 8.719], [10.159, 9.804, 7.557], [6.526, 0.826, 10.911], [6.037, 6.415, 6.734], [4.265, 3.652, 8.7], [6.366, 5.501, 20.038], [6.078, 1.58, 9.531], [1.503, 3.727, 9.022], [5.588, 3.236, 12.119], [0.844, 1.93, 6.4], [7.196, 6.24, 7.893], [6.655, 10.052, 5.542], [10.175, 5.834, 5.413], [1.187, 3.316, 13.682], [10.222, 5.407, 10.085], [2.39, 1.992, 6.963], [10.306, 7.54, 11.527], [2.872, 9.622, 10.212], [7.415, 8.677, 5.936], [6.12, 1.459, 15.23], [9.602, 2.956, 10.027], [3.166, 0.511, 9.305], [9.21, 0.554, 8.068], [8.287, 7.394, 8.311], [0.739, 1.74, 13.467], [6.299, 2.237, 5.678], [8.869, 8.301, 5.292], [0.814, 7.272, 12.738], [10.222, 1.77, 7.599], [9.677, 8.85, 16.204], [7.969, 1.343, 11.498], [7.774, 5.093, 13.42], [7.6, 8.695, 7.578], [9.324, 0.42, 9.668], [2.43, 9.941, 7.203], [6.083, 4.381, 18.864], [4.659, 8.136, 17.86], [8.094, 6.065, 17.926], [6.162, 8.102, 19.865], [6.229, 9.105, 23.697], [4.016, 1.923, 14.5], [9.634, 0.331, 19.998], [2.73, 9.107, 23.699], [5.3, 3.124, 19.452], [0.648, 8.394, 13.886], [0.859, 7.608, 15.806], [2.559, 2.642, 18.911], [4.475, 6.702, 21.695], [2.447, 7.177, 12.571], [0.898, 0.294, 17.994], [4.474, 2.704, 23.271], [9.727, 6.666, 23.656], [0.977, 9.426, 21.886], [2.727, 3.852, 23.708], [7.88, 8.646, 18.113], [6.225, 1.411, 23.642], [2.642, 0.316, 20.086], [2.728, 0.042, 22.165], [0.969, 1.456, 21.686], [6.229, 0.042, 22.169], [4.473, 1.451, 21.685], [2.824, 5.548, 19.975], [9.728, 0.046, 22.172], [9.729, 9.109, 23.704], [9.619, 5.598, 20.077], [4.478, 9.424, 21.88], [7.978, 1.455, 21.69], [4.479, 7.958, 23.275], [9.481, 4.56, 18.267], [8.109, 1.663, 19.476], [0.975, 2.704, 23.276], [1.076, 6.812, 19.563], [6.222, 3.853, 23.698], [9.805, 9.501, 18.116], [8.02, 7.155, 19.638], [0.089, 4.601, 14.99], [7.98, 7.958, 23.276], [9.823, 8.123, 19.688], [6.225, 5.292, 22.175], [2.726, 5.293, 22.181], [4.448, 6.912, 19.531], [1.846, 5.595, 15.671], [0.978, 7.96, 23.281], [9.725, 1.413, 23.646], [4.488, 0.366, 17.953], [2.488, 8.773, 15.699], [8.394, 0.82, 17.702], [9.727, 5.296, 22.182], [7.98, 6.704, 21.694], [0.978, 1.536, 19.539], [0.87, 5.29, 18.198], [6.317, 0.469, 19.846], [7.978, 4.178, 21.889], [7.981, 9.427, 21.883], [2.761, 8.025, 19.613], [2.728, 6.665, 23.652], [9.851, 2.844, 19.394], [2.723, 1.411, 23.637], [0.976, 4.179, 21.894], [6.23, 6.662, 23.646], [6.051, 9.515, 18.236], [4.201, 3.369, 13.034], [4.473, 4.175, 21.884], [7.975, 2.706, 23.276], [9.725, 3.855, 23.708], [4.231, 1.511, 19.548], [7.488, 3.564, 18.452], [0.973, 6.707, 21.698], [9.875, 3.47, 16.575], [8.474, 1.972, 15.67], [6.448, 9.699, 10.649], [10.106, 1.341, 14.536], [8.381, 5.676, 12.008], [4.234, 9.356, 11.175], [3.432, 2.908, 15.99], [2.846, 4.401, 17.495], [0.945, 8.028, 17.823], [2.232, 1.023, 13.741], [7.96, 7.435, 16.052], [9.767, 6.241, 15.774], [4.555, 10.393, 14.603], [2.776, 9.335, 13.408], [4.953, 5.25, 18.016], [5.339, 8.832, 10.522], [5.738, 0.11, 15.328], [2.57, 4.942, 12.82], [6.385, 9.675, 16.091], [2.769, 9.397, 17.776]]}, "structure_after_r2SCAN": {"cell_angstrom": [10.5, 10.5, 29.0], "elements": "Si O O Si O O Si O O O O O O O O O O O Si Si O Si O O O O Si Si O O Si O O Si Si O Si O Si Si O O O O Si Si O O O O O O O Si Si O O O Si Si Si O O Si O O O Si O O O Si O O O O Hf O O O O Hf O O O O Hf O O O O O O Hf O Hf O O Hf O O O O Hf Hf Hf Hf Hf O Hf Hf Hf Hf O Hf Hf Hf O Hf O O O O Hf O Hf O O O O O O O O O O Hf O O Hf O Hf O O O Dy O O O O O Dy O O Dy O O Dy O B B Dy O Dy", "tags": "00100110100011011001000010011011101100100111100001101101110010010111010111121121111211222212122221221222112121112122112211122111221212221122211211111111111111111111", "positions_angstrom": [[9.808, 4.388, 6.087], [6.827, 3.411, 7.881], [8.853, 4.17, 14.07], [0.954, 9.727, 6.535], [6.502, 7.398, 5.539], [5.209, 7.656, 9.82], [2.935, 4.47, 9.274], [2.878, 5.903, 8.443], [8.38, 7.39, 9.886], [0.759, 0.532, 5.549], [5.803, 4.938, 6.091], [9.678, 7.114, 7.543], [6.692, 4.049, 12.979], [5.596, 1.636, 12.021], [9.866, 4.404, 7.702], [2.89, 8.331, 9.16], [0.168, 1.561, 11.853], [4.779, 7.23, 7.376], [6.358, 0.833, 6.523], [9.454, 1.591, 10.792], [8.28, 4.0, 5.693], [10.03, 7.358, 5.98], [0.396, 3.266, 5.595], [7.738, 0.859, 7.422], [5.961, 3.887, 10.564], [0.888, 8.255, 5.854], [6.811, 3.658, 6.285], [9.353, 6.516, 10.837], [1.787, 9.775, 11.294], [4.859, 0.7, 7.239], [10.425, 4.097, 9.172], [0.581, 5.889, 13.007], [3.129, 4.775, 10.819], [3.263, 0.778, 7.673], [5.774, 3.154, 9.107], [7.257, 6.357, 14.236], [3.914, 7.117, 8.719], [10.159, 9.804, 7.557], [6.536, 0.846, 10.887], [6.037, 6.415, 6.734], [4.265, 3.652, 8.7], [6.472, 5.751, 19.667], [6.067, 1.589, 9.514], [1.509, 3.722, 9.049], [5.655, 3.299, 12.04], [0.844, 1.93, 6.4], [7.196, 6.24, 7.893], [6.655, 10.052, 5.542], [10.175, 5.834, 5.413], [1.272, 3.436, 13.488], [10.244, 5.451, 10.028], [2.39, 1.992, 6.963], [10.385, 7.658, 11.323], [2.86, 9.643, 10.15], [7.415, 8.677, 5.936], [6.208, 1.581, 14.992], [9.557, 2.998, 9.997], [3.17, 0.54, 9.293], [9.21, 0.554, 8.068], [8.287, 7.394, 8.311], [0.839, 1.852, 13.322], [6.299, 2.237, 5.678], [8.869, 8.301, 5.292], [0.938, 7.407, 12.493], [10.222, 1.77, 7.599], [9.775, 9.041, 15.892], [7.981, 1.365, 11.481], [7.807, 5.183, 13.308], [7.6, 8.695, 7.578], [9.323, 0.429, 9.663], [2.43, 9.941, 7.203], [6.199, 4.645, 18.478], [4.768, 8.394, 17.522], [8.172, 6.331, 17.593], [6.26, 8.366, 19.533], [6.328, 9.385, 23.324], [4.111, 2.022, 14.339], [9.736, 0.612, 19.639], [2.83, 9.388, 23.326], [5.427, 3.383, 19.08], [0.743, 8.516, 13.652], [0.938, 7.778, 15.547], [2.664, 2.914, 18.59], [4.575, 6.982, 21.321], [2.572, 7.293, 12.394], [0.994, 0.57, 17.63], [4.573, 2.984, 22.897], [9.826, 6.946, 23.282], [1.077, 9.707, 21.512], [2.827, 4.133, 23.335], [7.994, 8.907, 17.803], [6.324, 1.692, 23.268], [2.745, 0.581, 19.703], [2.827, 0.322, 21.792], [1.069, 1.736, 21.312], [6.329, 0.323, 21.795], [4.573, 1.732, 21.312], [2.936, 5.805, 19.591], [9.828, 0.326, 21.798], [9.828, 9.39, 23.33], [9.723, 5.872, 19.71], [4.578, 9.705, 21.506], [8.077, 1.736, 21.316], [4.578, 8.238, 22.902], [9.591, 4.837, 17.907], [8.208, 1.946, 19.126], [1.074, 2.984, 22.902], [1.178, 7.093, 19.212], [6.322, 4.133, 23.325], [9.908, 9.766, 17.778], [8.131, 7.429, 19.29], [0.2, 4.76, 14.742], [8.08, 8.239, 22.903], [9.929, 8.403, 19.37], [6.325, 5.573, 21.801], [2.826, 5.574, 21.808], [4.563, 7.169, 19.163], [1.986, 5.746, 15.32], [1.078, 8.24, 22.907], [9.825, 1.694, 23.273], [4.607, 0.623, 17.586], [2.603, 8.887, 15.444], [8.466, 1.056, 17.384], [9.827, 5.576, 21.809], [8.08, 6.984, 21.32], [1.073, 1.811, 19.167], [0.978, 5.597, 17.829], [6.414, 0.73, 19.506], [8.078, 4.458, 21.515], [8.081, 9.707, 21.51], [2.877, 8.284, 19.273], [2.827, 6.945, 23.278], [9.94, 3.127, 19.055], [2.823, 1.691, 23.263], [1.076, 4.46, 21.52], [6.33, 6.943, 23.273], [6.165, 9.763, 17.917], [4.293, 3.496, 12.948], [4.572, 4.456, 21.51], [8.075, 2.987, 22.902], [9.824, 4.135, 23.334], [4.338, 1.777, 19.174], [7.594, 3.832, 18.043], [1.073, 6.987, 21.324], [10.051, 3.634, 16.33], [8.542, 2.203, 15.396], [6.44, 9.718, 10.642], [10.21, 1.476, 14.399], [8.435, 5.788, 11.941], [4.22, 9.402, 11.131], [3.528, 3.083, 15.778], [2.965, 4.654, 17.203], [1.039, 8.32, 17.525], [2.324, 1.134, 13.586], [8.032, 7.672, 15.759], [9.852, 6.402, 15.52], [4.662, 10.473, 14.395], [2.891, 9.445, 13.237], [5.067, 5.508, 17.642], [5.331, 8.853, 10.499], [5.857, 0.223, 15.058], [2.722, 5.115, 12.824], [6.561, 9.798, 15.783], [2.871, 9.654, 17.47]]}, "notes_on_the_results": {"known_limit": "Where our DFT code holds a lanthanide's 4f shell in the core, it uses pslibrary's PAW files with an added f projector. That projector was set by agreement with VASP, so a repeat in VASP isn't wholly independent. "}, "run_times": ["melt and quench of 2 cells with the learned potential PET-MAD, 64 runs (164 atoms): 3,274 to 5,510 s each on 4 vCPUs (AMD EPYC).", "r²SCAN relaxation in our DFT code, 128 runs (164 atoms): 138 to 979 s each on 16 vCPUs (AMD EPYC, Intel Xeon).", "HSE06 single point in our DFT code, 4 runs (164 atoms): 504 to 807 s each on 16 vCPUs (AMD EPYC)."]}